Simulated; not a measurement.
{"material": "amorphous As₂₉Sb₂₂Se₃₀Te₁₉", "nominal_atomic_percent": {"As": 29.0, "Sb": 22.0, "Se": 30.0, "Te": 19.0}, "how_its_cells_were_made": "A learned potential (a NEP) cooled 6 melts of about 100 atoms (starting temperature 1200 K) at 0.7 to 2.1 K/ps, under 0.3 GPa, and another, PET-MAD, annealed them. VASP, in r²SCAN+rVV10 without spin, then relaxed each glass's atoms and volume at 0 K. The melts were cooled under a load, which was chosen to bring six trial glasses near their measured densities. So fast a quench leaves more disorder than a real glass has, and the composition may really crystallise or unmix.", "cell": "Number 1 of 6. One cell's values scatter about the glass's.", "atoms_in_the_cell": {"As": 28, "Sb": 22, "Se": 30, "Te": 19}, "structure": {"method": "A learned potential's quench, last relaxed in r²SCAN+rVV10 by our DFT code.", "cubic_cell_side_angstrom": 14.468, "positions_angstrom": {"As": [[5.03, 6.99, 0.33], [13.6, 12.58, 5.08], [10.33, 7.05, 1.72], [1.85, 11.92, 1.15], [5.33, 9.21, 8.22], [4.56, 4.93, 1.66], [6.82, 13.1, 1.05], [4.81, 14.2, 2.06], [1.08, 1.36, 5.5], [4.16, 6.41, 12.54], [3.34, 7.92, 7.42], [8.13, 5.85, 2.12], [4.72, 4.01, 12.47], [5.34, 0.68, 12.46], [3.28, 3.63, 14.46], [9.57, 4.77, 4.48], [6.77, 3.78, 13.8], [2.06, 10.07, 7.56], [7.29, 6.17, 14.24], [9.39, 3.83, 1.22], [3.14, 13.64, 6.52], [2.08, 5.68, 13.76], [9.96, 14.42, 14.16], [10.57, 2.9, 3.24], [2.59, 13.9, 14.31], [13.92, 14.34, 6.76], [4.88, 13.83, 8.29], [13.16, 8.41, 13.62]], "Sb": [[5.54, 5.89, 6.49], [8.38, 3.23, 11.68], [8.12, 7.13, 9.46], [0.33, 0.39, 13.26], [5.87, 9.88, 5.62], [1.15, 5.03, 8.96], [0.34, 5.77, 5.33], [2.95, 12.63, 11.99], [12.42, 10.92, 2.56], [8.57, 9.95, 2.1], [11.78, 7.84, 10.37], [8.76, 8.41, 13.06], [4.3, 2.35, 5.0], [11.5, 11.64, 6.46], [12.6, 10.94, 12.74], [12.2, 2.94, 7.45], [9.72, 14.27, 10.25], [8.44, 1.95, 6.74], [2.4, 8.36, 3.13], [13.17, 1.76, 10.72], [13.35, 0.79, 2.31], [1.14, 8.72, 12.61]], "Se": [[7.7, 12.18, 3.11], [10.61, 0.67, 7.37], [4.06, 11.91, 2.22], [9.88, 6.23, 11.24], [10.64, 10.04, 11.22], [10.55, 11.0, 0.74], [0.07, 10.44, 11.01], [11.18, 5.23, 0.38], [9.11, 12.93, 12.49], [5.44, 0.03, 4.43], [11.34, 3.42, 9.89], [7.89, 0.75, 0.7], [7.09, 9.94, 14.43], [5.55, 12.76, 12.17], [10.83, 10.08, 4.43], [2.38, 7.34, 9.52], [10.41, 1.98, 12.9], [6.38, 3.94, 4.93], [9.8, 4.33, 6.84], [13.47, 5.83, 7.68], [2.74, 10.16, 14.1], [0.74, 8.51, 5.13], [2.33, 4.64, 6.65], [13.27, 13.44, 0.34], [6.9, 1.33, 10.71], [0.26, 2.19, 8.69], [11.86, 13.85, 3.96], [4.8, 7.9, 4.2], [6.95, 8.65, 11.25], [3.82, 10.9, 9.11]], "Te": [[8.44, 11.99, 9.09], [7.13, 13.19, 6.98], [6.41, 4.94, 9.19], [0.41, 4.38, 12.18], [1.39, 14.44, 3.27], [4.47, 1.94, 7.8], [8.56, 1.37, 3.93], [13.77, 3.0, 4.49], [14.06, 2.9, 14.46], [7.75, 7.59, 5.96], [10.66, 8.23, 7.78], [3.06, 11.19, 5.41], [2.17, 5.51, 2.79], [11.43, 6.53, 4.09], [3.09, 0.92, 11.08], [13.08, 9.66, 7.66], [12.47, 13.45, 10.17], [13.6, 8.37, 1.71], [1.24, 13.15, 8.27]]}}, "density": {"method": "The volume that VASP's r²SCAN+rVV10 gave after the learned potential's quench.", "known_error": "It was about 4% under the measured density in 32 chalcogenide glasses and films.", "g_per_cm3": 5.25}, "thermal_conductivity": {"method": "Calculated by the harmonic theory of Allen and Feldman, in r²SCAN+rVV10 without spin, by our plane-wave PAW DFT code. That relaxed the cell's atoms again at its volume, to 0.003 eV/Å, and found its force constants by perturbation theory, at 300 eV and Γ. They were interpolated to 4×4×4 wavevectors, with the long-ranged forces of the Born charges. A mode's diffusivity sums its couplings to the others by the heat flux, and we gave that sum's delta function a Gaussian's standard deviation of 0.35 meV, which is four spacings of the lower half of the modes. The modes have Bose–Einstein statistics, and the structure is frozen at every temperature. Anharmonicity, the long free paths of sound waves, any electrons' heat and a film's interfaces are left out.", "known_error": "It usually reads low, and it failed its check on changes. For about 35 chalcogenide glasses and films at room temperature, it gave a median of about 0.75 of the measured value, and 0.6 to 1.15 for eight in ten. Most bulk selenides read about 0.7, as did Ge₂Sb₂Te₅, the best-measured film, while one laboratory's films and two Te-rich glasses mostly read high. It followed the changes among bulk Ge–Ga–Se glasses, but among like tellurides it did worse than assuming none. Other temperatures are unchecked, and many such glasses soften or crystallise below 600 K.", "at_300_k_w_per_m_k": 0.142, "along_x_y_and_z_at_300_k_w_per_m_k": [0.151, 0.135, 0.14], "by_temperature_w_per_m_k": {"100 K": 0.13, "150 K": 0.137, "200 K": 0.14, "250 K": 0.141, "300 K": 0.142, "400 K": 0.142, "500 K": 0.143, "600 K": 0.143}}, "dielectric_response": {"method": "Perturbation theory in r²SCAN+rVV10 by our DFT code, on one shifted k-point, with the ions' part from the harmonic modes at Γ. One soft mode can dominate that part in a cell.", "known_error": "These weren't checked against measurements, and defect levels in a quenched cell's gap can inflate them. In 99 chalcogenide cells the electronic constant was a median 6% above that of a method in VASP, and the static one 9%. In this cell, the program warned that the k-points may be too few for this response.", "electronic_dielectric_constant": 13.0, "static_dielectric_constant": 22.1, "mean_born_charges_e": {"As": 0.62, "Sb": 2.96, "Se": -2.03, "Te": -1.14}}, "notes_on_the_results": {"remarks": ["1 of the 6 melts showed Bragg peaks at first, and ended amorphous only when cooled again, faster."]}, "run_times": ["r²SCAN+rVV10 relaxation, perturbation theory with a field and Allen–Feldman sums in our DFT code (99 atoms): 1,265 s on 16 vCPUs (AMD EPYC)."]}